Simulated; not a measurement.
{"formula": "Ba5(PO4)3Cl", "space_group": "P6_3/m", "property": "electric field gradients and quadrupole couplings", "method": {"name": "r²SCAN", "program": "dft", "known_error": "In our tests on 74 crystals, 83 quadrupole couplings of various elements lay typically 10% from the measured ones, and within 25% four times in five, though small ones can be far off."}, "notes": ["The gradients are for atoms at rest. Vzz is the tensor's principal value of largest size. A coupling is the size of eQVzz/h, for the isotope's tabulated quadrupole moment Q (Stone, IAEA, INDC(NDS)-0833, 2021). A site's number counts its element's sites in the structure's order.", "The remaining notes are on the crystal's structure and ground state.", "The gap in r²SCAN is typically 20 to 30% too narrow, by our tests."], "values": {"sites": {"Ba1": {"Vzz_1e21_V_per_m2": -3.43, "asymmetry": 0.0, "isotope": "137Ba", "quadrupole_coupling_size_MHz": 19.6, "highest_NQR_line_MHz": 9.79}, "Ba2": {"Vzz_1e21_V_per_m2": -8.22, "asymmetry": 0.77, "isotope": "137Ba", "quadrupole_coupling_size_MHz": 46.9, "highest_NQR_line_MHz": 25.7}, "P": {"Vzz_1e21_V_per_m2": 0.58, "asymmetry": 0.13}, "O1": {"Vzz_1e21_V_per_m2": 8.12, "asymmetry": 0.22, "isotope": "17O", "quadrupole_coupling_size_MHz": 5.02, "highest_NQR_line_MHz": 1.49}, "O2": {"Vzz_1e21_V_per_m2": 7.73, "asymmetry": 0.08, "isotope": "17O", "quadrupole_coupling_size_MHz": 4.78, "highest_NQR_line_MHz": 1.43}, "O3": {"Vzz_1e21_V_per_m2": 7.71, "asymmetry": 0.12, "isotope": "17O", "quadrupole_coupling_size_MHz": 4.77, "highest_NQR_line_MHz": 1.43}, "Cl": {"Vzz_1e21_V_per_m2": 2.66, "asymmetry": 0.0, "Vzz_axis": "along c", "isotope": "35Cl", "quadrupole_coupling_size_MHz": 5.26, "highest_NQR_line_MHz": 2.63}}}, "structure": {"cell": {"a": 10.303, "c": 7.664}, "sites": [["Ba", "4f", "1/3", "2/3", 0.0009], ["Ba", "6h", 0.0148, 0.2607, 0.25], ["P", "6h", 0.4073, 0.3709, 0.25], ["O", "6h", 0.1353, 0.6579, 0.25], ["O", "6h", 0.537, 0.1181, 0.25], ["O", "12i", 0.0868, 0.3567, 0.5863], ["Cl", "2b", 0, 0, 0]], "relaxed_in": "r²SCAN", "starting_structure": "a measured one from the Crystallography Open Database"}, "ground_state": {"method": "r²SCAN", "program": "dft", "energy_above_hull_meV_per_atom": 0, "magnetic_order": "none"}, "notes_on_the_results": {"notes": ["By Löwdin's projections, Cl's p orbital along the axis of Vzz holds 1.81 electrons, and the two across it 1.83 each on average. These counts move charge from anions to cations, so they compare only between sites with like neighbours, and to about 0.03 electron. In our tests an imbalance of under 0.2 electron followed the gradient poorly."]}, "run_times": {"this_property": ["r²SCAN single point with electric field gradients (42 atoms, 80 k-points): 13 s on 16 vCPUs (AMD EPYC).", "r²SCAN single point (42 atoms, 80 k-points): 23 s on 16 vCPUs (AMD EPYC).", "Together these used 9.6 vCPU-minutes."]}}